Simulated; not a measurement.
{"title": "SiH₂* → Si* + H₂(g), bridging the two atoms of one dimer (Ge and Ge) on Si(001)-2×1, with its top layer of Ge", "sort": "elimination from an adsorbed fragment", "process": "epitaxy on Si from the vapour, or its doping, pretreatment or contamination", "equation": "SiH₂* → Si* + H₂(g)", "surface": "Si(001)-2×1, with its top layer of Ge: rows of dimers, eight to a cell. It is clean but for the reacting site. The site is the two atoms of one dimer (Ge and Ge), which the group bridges. In the equation, * marks a group on the surface.", "series": [{"series": "elimination from an adsorbed fragment, as the top layers change (reaction: SiH₂* → Si* + H₂(g); crystal: Si; face: (001)-2×1; cover of the other sites: none; site: the two atoms of one dimer, bridged)", "what_changes": "the top layers", "here": "with its top layer of Ge, bridging the two atoms of one dimer (Ge and Ge)"}, {"series": "elimination from an adsorbed fragment, as the reaction changes (crystal: Si; face: (001)-2×1; cover of the other sites: none; top layers: with its top layer of Ge; bridging the two atoms of one dimer (Ge and Ge))", "what_changes": "the reaction", "here": "SiH₂* → Si* + H₂(g)"}, {"series": "elimination from an adsorbed fragment, as the cover of the other sites changes (reaction: SiH₂* → Si* + H₂(g); crystal: Si; face: (001)-2×1; top layers: with its top layer of Ge; bridging the two atoms of one dimer (Ge and Ge))", "what_changes": "the cover of the other sites", "here": "none"}, {"series": "elimination from an adsorbed fragment, as the site changes (reaction: SiH₂* → Si* + H₂(g); crystal: Si; face: (001)-2×1; cover of the other sites: none; top layers: with its top layer of Ge)", "what_changes": "the site", "here": "bridging the two atoms of one dimer (Ge and Ge)"}], "method": {"slab": "The slab has 7 atomic layers, and was built at the bulk's r²SCAN+rVV10 lattice constants. Its lowest two layers are held, as is the underside's ending of H. The top's reconstruction and cover were chosen, and weren't tested against others. For this record DFT relaxed all but the 64 held atoms of the slab's 147 (Ge₁₆Si₉₇H₃₄), in a periodic cell of 15.37 by 15.37 Å at 90° (2.36 nm²) that is 25 Å high.", "dft": "Plane-wave PAW DFT in our DFT code, with a cutoff of 510 eV (around which the plane waves fade out), the single k-point (0.25, 0.25), Gaussian smearing of 0.02 eV and a dipole correction. Each gas is one molecule in a box, at the same cutoff. Structures were converged on r²SCAN+rVV10's own forces, to 0.03 eV/Å unless a doubt says otherwise, by our optimiser, in which a learned potential only chooses the next point. Each energy is then a single point with a search for lower electronic states, magnetic ones included. The values in HSE06-D3(BJ), rev-vdW-DF2 and RPBE are such single points on r²SCAN+rVV10's structures, and not those methods' own minima or saddles. RPBE has no dispersion term, so can put a state that dispersion binds, as it does a large adsorbed molecule, far too high.", "search": "Paths were searched with the potential PET-MAD (PET-MAD-S 1.6, learned from r²SCAN without spin), with D3(BJ) added. From 2 choices of reacting atoms it relaxed 112 poses with the bonds half made, tried to climb from 16 of them to saddles, and drove the bonds from 10 other starts, and found 22 paths, repeats included. 4 of the lowest paths were then tried in DFT. The record gives one that runs downhill from the gas if there is one, and otherwise the lowest, preferring those without side reactions. Each saddle has a negative curvature in DFT, and was followed down on both sides. A lower path, or another reaction altogether, may exist.", "zero_point_terms": "They are harmonic, from the vibrations of 5 atoms at and around the reacting bonds, with all the others held. Each is for r²SCAN+rVV10's own states, and needn't suit a method whose value is between others.", "warnings": "The optimiser's points go through the program's interface for dynamics, which can warn of a trajectory's energy whenever the search jumps to an unrelated structure. A real change of electronic state at a given structure shows against its single point, and is then listed as a doubt."}, "known_errors": ["This sort of step hasn't been checked against measurements. Where 17 of our saddles' energies from the gas were set against experiments, mostly for small molecules on silicon and metals, r²SCAN+rVV10 was off by 0.38 eV on average (70% of their mean size), and too low in 16. On the same structures the error was 0.30 eV (55%) in rev-vdW-DF2, 0.28 eV (51%) in RPBE.", "In 94 random steps of this kind, a second search with two to four times the tries found a path more than 0.1 eV lower, or one with no barrier, in 6, where barriers averaged 1.0 eV. Six slower ones hadn't ended, and neither search can find a mechanism that wasn't among its routes.", "On our structures, mostly of non-metals, VASP's single points repeated 133 of r²SCAN+rVV10's barriers to 0.008 eV on average (1% of their mean size), and 159 reaction energies to 0.012 eV (1%). A finer k-mesh moved such values by under 0.01 eV on average (under 1%), and by 0.17 eV at most.", "Energies are electronic ones, extrapolated to no smearing, with no zero-point, thermal or entropy terms and no spin–orbit coupling. They hold for this slab and coverage, and the slab's size wasn't varied for this case."], "doubts": ["Some of these results are doubtful; see the notes after them."], "reacting_bonds": {"site_and_mechanism": "the group's H leaves with one of its own H atoms", "bonds_to_form": ["H147–H146"], "bonds_to_break": ["Si145–H147", "Si145–H146"]}, "outcome": "One saddle was found on the path.", "values": [{"quantity": "barrier", "definition": "The energy of the saddle less that of the surface before the step. The path itself starts 0.84 eV above the latter, and no barrier between those two was calculated.", "eV": {"r²SCAN+rVV10": 1.74, "HSE06-D3(BJ)": 1.79, "rev-vdW-DF2": 1.66, "RPBE": 1.68}, "agreement": "The slab's 3 methods with dispersion span 0.13 eV, or 7% of r²SCAN+rVV10's value.", "zero_point_term_to_add_eV": {"r²SCAN+rVV10": -0.1}}, {"quantity": "reverse barrier", "definition": "The energy of the saddle less that of the path's end.", "eV": {"r²SCAN+rVV10": 0.28, "HSE06-D3(BJ)": 0.33, "rev-vdW-DF2": 0.49, "RPBE": 0.5}, "agreement": "The slab's 3 methods with dispersion span 0.21 eV, or 75% of r²SCAN+rVV10's value.", "zero_point_term_to_add_eV": {"r²SCAN+rVV10": 0.01}}, {"quantity": "reaction energy", "definition": "The energy of the products apart less that of the surface before the step. It's negative where the step releases energy. The surface after was relaxed from this path's end, and may not be in its lowest form.", "eV": {"r²SCAN+rVV10": 1.53, "HSE06-D3(BJ)": 1.57, "rev-vdW-DF2": 1.24, "RPBE": 1.16}, "agreement": "The slab's 3 methods with dispersion agree on the sign, and span 0.33 eV, or 22% of r²SCAN+rVV10's value. RPBE, without dispersion, has the same sign as r²SCAN+rVV10.", "zero_point_term_to_add_eV": {"r²SCAN+rVV10": -0.16}}, {"quantity": "reaction energy before anything leaves", "definition": "The energy of the path's end less that of the surface before the step.", "eV": {"r²SCAN+rVV10": 1.46, "HSE06-D3(BJ)": 1.46, "rev-vdW-DF2": 1.17, "RPBE": 1.19}, "agreement": "The slab's 3 methods with dispersion agree on the sign, and span 0.29 eV, or 20% of r²SCAN+rVV10's value. RPBE, without dispersion, has the same sign as r²SCAN+rVV10.", "zero_point_term_to_add_eV": {"r²SCAN+rVV10": -0.11}}, {"quantity": "desorption energy of what leaves", "definition": "The energy of the products apart less that of the path's end. It includes the surface's relaxation afterwards, and no barrier to it was searched for.", "eV": {"r²SCAN+rVV10": 0.07, "HSE06-D3(BJ)": 0.11, "rev-vdW-DF2": 0.07, "RPBE": -0.03}, "agreement": "The slab's 3 methods with dispersion agree on the sign, and span 0.04 eV.", "zero_point_term_to_add_eV": {"r²SCAN+rVV10": -0.05}}], "rate_constants": {"about": "log₁₀ of rates in s⁻¹ over one saddle at one site, by harmonic transition-state theory. Each takes its method's energies, and r²SCAN+rVV10's quantum vibrations of the atoms that the zero-point terms cover, with those under 50 cm⁻¹ raised to that. The spread is that of the methods with dispersion. It isn't the whole error, since tunnelling, other paths, anharmonic motion and the other atoms' entropy are left out. None is given where a barrier is too low for the theory, or from a molecule that the method binds by under 3kT. They haven't been checked against measurements, and aren't rates of growth or etching.", "tables": [{"of": "From the surface before the step over the saddle.", "rates": [{"celsius": 400, "log10_per_second": {"r²SCAN+rVV10": 0.5, "HSE06-D3(BJ)": 0.1, "rev-vdW-DF2": 1.1, "RPBE": 0.9}, "spread_in_decades": 1.0}, {"celsius": 600, "log10_per_second": {"r²SCAN+rVV10": 3.3, "HSE06-D3(BJ)": 3.1, "rev-vdW-DF2": 3.8, "RPBE": 3.7}, "spread_in_decades": 0.7}, {"celsius": 800, "log10_per_second": {"r²SCAN+rVV10": 5.2, "HSE06-D3(BJ)": 5.0, "rev-vdW-DF2": 5.6, "RPBE": 5.4}, "spread_in_decades": 0.6}, {"celsius": 1000, "log10_per_second": {"r²SCAN+rVV10": 6.4, "HSE06-D3(BJ)": 6.2, "rev-vdW-DF2": 6.7, "RPBE": 6.7}, "spread_in_decades": 0.5}]}]}, "states": {"about": "All of these are r²SCAN+rVV10's, unless a key names another method. An atom's number is its place in the cell, and a bonded neighbour is any atom within about 1.3 times the sum of the covalent radii, which at a saddle can be a mere contact. Energies count from the surface before the step, with any arriving gas far away. An imaginary wavenumber is from DFT's curvature along a direction that the optimiser's model gave, so its size is a lower limit. Stiff vibrations are the harmonic ones above 1300 cm⁻¹, of the atoms around the reacting bonds alone. Bader's charges are left out where their basins were doubtful, and on a slab with covalent bonds between like atoms, where their signs can mislead. Löwdin's are on another scale, and are too positive by the electrons that their orbitals miss, as their mean shows. A slab's gap and edges are those of the whole thin slab at its k-points, surface states and underside included, so they aren't the material's own. Those points omit Γ, so they can overstate even the slab's gap, and serve only to compare states. Where a molecule has no bound empty level, its LUMO is a state of its box. The dipole is the whole cell's, and is positive where its positive end is on top.", "in_order": [{"state": "the surface before the step", "is": "a minimum", "energy_eV": 0.0, "lengths_Å": {"H147–H146": 2.47, "Si145–H147": 1.48, "Si145–H146": 1.48}, "stiff_vibrations_per_cm": [2206, 2231], "bonded_neighbours_Å": {"Si145": "H146 1.48, H147 1.48, Ge12 2.31, Ge11 2.38", "H146": "Si145 1.48", "H147": "Si145 1.48"}, "loewdin_charges_e": {"Si145": 0.41, "H146": -0.04, "H147": -0.04, "mean of all atoms": 0.04}, "gap_eV": {"r²SCAN+rVV10": 0.71, "HSE06-D3(BJ)": 1.03}, "band_edges_from_the_vacuum_eV": {"r²SCAN+rVV10": {"highest_filled": -5.06, "lowest_empty": -4.35}, "HSE06-D3(BJ)": {"highest_filled": -5.14, "lowest_empty": -4.11}}, "dipole_e_Å": 0.05}, {"state": "the path's start", "is": "a minimum", "energy_eV": 0.84, "lengths_Å": {"H147–H146": 2.28, "Si145–H147": 1.73, "Si145–H146": 1.52}, "other_bonds_since_the_reactants": "Ge11–Ge12 and Ge12–H147 formed"}, {"state": "the saddle", "is": "a saddle", "energy_eV": 1.74, "lengths_Å": {"H147–H146": 0.99, "Si145–H147": 1.71, "Si145–H146": 1.64}, "angles_deg": {"Si145–H147–H146": 69, "Si145–H146–H147": 76}, "imaginary_wavenumber_per_cm": 498, "stiff_vibrations_per_cm": [1559, 1866], "bonded_neighbours_Å": {"Si145": "H146 1.64, H147 1.71, Ge11 2.46, Ge12 2.47", "H146": "H147 0.99, Si145 1.64", "H147": "H146 0.99, Si145 1.71"}, "loewdin_charges_e": {"Si145": 0.15, "H146": 0.07, "H147": 0.14, "mean of all atoms": 0.04}, "gap_eV": {"r²SCAN+rVV10": 0.7, "HSE06-D3(BJ)": 1.04}, "dipole_e_Å": 0.04, "other_bonds_since_the_reactants": "Ge11–Ge12 formed"}, {"state": "the path's end", "is": "a minimum", "energy_eV": 1.46, "lengths_Å": {"H147–H146": 0.75, "Si145–H147": 5.52, "Si145–H146": 5.58}, "stiff_vibrations_per_cm": [4350], "bonded_neighbours_Å": {"Si145": "Ge12 2.33, Ge11 2.37", "H146": "H147 0.75", "H147": "H146 0.75"}, "loewdin_charges_e": {"Si145": 0.17, "H146": 0.04, "H147": 0.05, "mean of all atoms": 0.04}, "gap_eV": {"r²SCAN+rVV10": 0.7, "HSE06-D3(BJ)": 1.04}, "dipole_e_Å": -0.01}, {"state": "the surface after the step", "is": "a minimum", "bonded_neighbours_Å": {"Si145": "Ge12 2.33, Ge11 2.37"}, "loewdin_charges_e": {"Si145": 0.17, "mean of all atoms": 0.04}, "gap_eV": {"r²SCAN+rVV10": 0.69, "HSE06-D3(BJ)": 1.03}, "band_edges_from_the_vacuum_eV": {"r²SCAN+rVV10": {"highest_filled": -5.11, "lowest_empty": -4.42}, "HSE06-D3(BJ)": {"highest_filled": -5.19, "lowest_empty": -4.17}}, "dipole_e_Å": -0.05}, {"state": "the leaving gas", "is": "a molecule of H₂", "lengths_Å": {"H147–H146": 0.74}, "stiff_vibrations_per_cm": [4432], "bonded_neighbours_Å": {"H146": "H147 0.74", "H147": "H146 0.74"}, "loewdin_charges_e": {"H146": 0.04, "H147": 0.04, "mean of all atoms": 0.04}, "homo_lumo_gap_eV": {"r²SCAN+rVV10": 10.91, "HSE06-D3(BJ)": 11.49}}]}, "structures": {"about": "Positions in Å of the reacting groups and the atoms that hold them, with the vacuum along +z. The slab is periodic in its plane, so two bonded atoms may be printed a cell apart. The minima and saddles are r²SCAN+rVV10's.", "the path's start": "Ge11 8.30 7.70 15.09; Ge12 10.81 7.68 14.77; Si145 9.49 7.81 17.20; H146 9.60 6.29 17.20; H147 11.05 7.88 16.45", "the saddle": "Ge11 8.27 7.66 15.09; Ge12 10.87 7.70 14.87; Si145 9.74 8.08 17.03; H146 9.88 6.47 17.34; H147 10.52 6.62 16.61", "the path's end": "Ge11 8.13 7.68 15.12; Ge12 11.00 7.70 15.02; Si145 9.63 8.82 16.55; H146 7.06 3.90 17.05; H147 7.72 3.71 17.34"}, "notes_on_the_results": {"doubts": ["The path's start lies 0.84 eV above the surface before the step. No path up to it was converged, so a higher saddle may lie there."]}, "run_times": ["relaxations with the learned potential PET-MAD and D3(BJ) (147 atoms): 40 s on 8 vCPUs (AMD EPYC).", "r²SCAN+rVV10 relaxation in our DFT code, with the learned potential PET-MAD choosing the steps, 6 runs (145 to 149 atoms): 52 to 654 s each on 16 vCPUs (AMD EPYC, Intel Xeon).", "r²SCAN+rVV10 single point in our DFT code, with a search for lower electronic states, 8 runs (145 to 147 atoms): 101 to 594 s each on 16 vCPUs (AMD EPYC, Intel Xeon).", "search for the step's paths with the learned potential PET-MAD and D3(BJ) (147 atoms): 1,890 s on 16 vCPUs (AMD EPYC).", "r²SCAN+rVV10 search for saddles and their ends in our DFT code, with the learned potential PET-MAD choosing the steps (147 atoms): 1,018 s on 16 vCPUs (AMD EPYC).", "r²SCAN+rVV10 relaxation of a molecule in our DFT code, with the learned potential PET-MAD choosing the steps (2 atoms): 23 s on 8 vCPUs (AMD EPYC).", "r²SCAN+rVV10 single point of a molecule in our DFT code, with a search for lower electronic states (2 atoms): 24 s on 8 vCPUs (AMD EPYC).", "rev-vdW-DF2 single point of a molecule in our DFT code, with a search for lower electronic states (2 atoms): 17 s on 8 vCPUs (AMD EPYC).", "RPBE single point of a molecule in our DFT code, with a search for lower electronic states (2 atoms): 10 s on 8 vCPUs (AMD EPYC).", "HSE06-D3(BJ) single point of a molecule in our DFT code, with a search for lower electronic states (2 atoms): 14 s on 8 vCPUs (AMD EPYC).", "rev-vdW-DF2 single point in our DFT code, with a search for lower electronic states (147 atoms): 79 s on 16 vCPUs (AMD EPYC).", "RPBE single point in our DFT code, with a search for lower electronic states (147 atoms): 54 s on 16 vCPUs (AMD EPYC).", "HSE06-D3(BJ) single point in our DFT code, with a search for lower electronic states (147 atoms): 25 s on one H200.", "rev-vdW-DF2 single points on 3 structures in our DFT code, with a search for lower electronic states (147 atoms): 302 s on 16 vCPUs (AMD EPYC).", "RPBE single points on 3 structures in our DFT code, with a search for lower electronic states (147 atoms): 254 s on 16 vCPUs (AMD EPYC).", "HSE06-D3(BJ) single points on 3 structures in our DFT code, with a search for lower electronic states (147 atoms): 68 s on one H200.", "r²SCAN+rVV10 force constants by finite differences in our DFT code, 4 runs (145 to 147 atoms): 261 to 453 s each on 16 vCPUs (AMD EPYC).", "r²SCAN+rVV10 force constants by finite differences in our DFT code (2 atoms): 33 s on 8 vCPUs (AMD EPYC)."]}